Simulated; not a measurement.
{"formula": "Li2Pd", "space_group": "P6/mmm", "property": "Seebeck coefficient against doping and temperature", "of": {"carriers": "electrons"}, "method": {"name": "Boltzmann equation at a constant relaxation time, on r²SCAN's bands with spin–orbit coupling", "program": "The DFT code and BoltzTraP2 26.3.1", "known_error": "In our tests on six undoped semimetals at 300 K, it had the wrong sign in four, and missed the measured coefficients by 9 to 177 μV/K. In later tests with the DFT code on ScAs and WSi₂, whose bands overlap by over 1 eV, it had the right signs, and missed their small coefficients by up to 7 μV/K. Our only test on a doped crystal whose bands overlap by over 0.1 eV in r²SCAN was Cu₃SbSe₄, which is really a semiconductor, and there it missed measured coefficients by up to 340 μV/K."}, "notes": ["Each mass is that of one parabolic band with as many electrons and the same conductivity or Seebeck coefficient. Those are of the electrons alone, and count the undoped crystal's own among them.", "The values without an axis are for grains of all orientations side by side.", "While one sign of carrier conducts, the coefficient depends on how the relaxation time changes with energy, and not on its length. The second set of values has scattering in proportion to the density of states, which in doped crystals missed measurements by more, nearly always falling short, and sometimes had the wrong sign. Among undoped semimetals it had the measured sign in CoSi, NbP, NbAs, TaAs and ScAs, but on r²SCAN's bands not in Fe₂VAl.", "Doping only moves the Fermi level in the static crystal's bands, which is crude at 10²¹ per cm³. Phonon drag and polarons are left out, and whether the crystal can be so doped or so heated isn't calculated."], "caution": "Some of these results are doubtful; see the notes after them.", "structure": {"cell": {"a": 4.224, "c": 2.682}, "sites": [["Li", "2c", "1/3", "2/3", 0], ["Pd", "1b", 0, 0, 0.5]], "relaxed_in": "r²SCAN", "starting_structure": "a measured one from the Crystallography Open Database"}, "values": {"net_doping_per_cm3": [1e+18, 1e+19, 1e+20, 1e+21], "seebeck_coefficient_microvolt_per_K": {"300 K": [-3, -3, -3, -4], "600 K": [-7, -7, -7, -7], "900 K": [-10, -10, -10, -10]}, "seebeck_coefficient_with_scattering_by_density_of_states_microvolt_per_K": {"300 K": [-1, -1, -1, -1], "600 K": [-2, -2, -2, -1], "900 K": [-2, -2, -2, -2]}, "seebeck_coefficient_by_axis_microvolt_per_K": {"a": {"300 K": [-7, -7, -7, -7], "600 K": [-15, -15, -15, -14], "900 K": [-22, -22, -22, -21]}, "c": {"300 K": [-1, -1, -1, -1], "600 K": [-2, -2, -2, -2], "900 K": [-3, -3, -3, -3]}}, "conductivity_over_relaxation_time_1e18_per_ohm_m_s": {"300 K": [750, 750, 750, 770], "600 K": [740, 740, 750, 770], "900 K": [740, 740, 750, 770]}, "conductivity_over_relaxation_time_by_axis_1e18_per_ohm_m_s": {"a": {"300 K": [440, 440, 440, 460], "600 K": [440, 440, 440, 460], "900 K": [440, 440, 440, 460]}, "c": {"300 K": [1400, 1400, 1400, 1400], "600 K": [1400, 1400, 1400, 1400], "900 K": [1400, 1400, 1400, 1400]}}, "undoped_seebeck_coefficient_microvolt_per_K": {"300 K": -3, "600 K": -7, "900 K": -10}, "undoped_seebeck_coefficient_with_scattering_by_density_of_states_microvolt_per_K": {"300 K": -1, "600 K": -2, "900 K": -2}, "undoped_seebeck_coefficient_by_axis_microvolt_per_K": {"a": {"300 K": -7, "600 K": -15, "900 K": -22}, "c": {"300 K": -1, "600 K": -2, "900 K": -3}}, "undoped_conductivity_over_relaxation_time_1e18_per_ohm_m_s": {"300 K": 750, "600 K": 740, "900 K": 740}, "undoped_conductivity_over_relaxation_time_by_axis_1e18_per_ohm_m_s": {"a": {"300 K": 440, "600 K": 440, "900 K": 440}, "c": {"300 K": 1400, "600 K": 1400, "900 K": 1400}}, "undoped_carriers_of_each_sign_per_cm3": {"300 K": 9.2e+21, "600 K": 9.2e+21, "900 K": 9.2e+21}, "fermi_level_above_the_conduction_band_bottom_eV": {"300 K": [1.11, 1.11, 1.12, 1.17], "600 K": [1.11, 1.11, 1.12, 1.17], "900 K": [1.11, 1.11, 1.12, 1.17]}, "conductivity_mass_in_electron_masses": {"300 K": [0.71, 0.71, 0.71, 0.71], "600 K": [0.71, 0.71, 0.71, 0.71], "900 K": [0.71, 0.71, 0.71, 0.71]}, "seebeck_mass_in_electron_masses": {"300 K": [1.0, 1.0, 1.0, 1.0], "600 K": [1.0, 1.0, 1.0, 1.0], "900 K": [1.0, 1.0, 1.0, 1.0]}, "highest_power_factor_over_relaxation_time_1e10_W_per_m_K2_s": {"300 K": 1.0, "600 K": 3.7, "900 K": 8.1}, "doping_at_that_power_factor_per_cm3": {"300 K": 9e+20, "600 K": 1e+17, "900 K": 1e+17}, "seebeck_coefficient_at_that_power_factor_microvolt_per_K": {"300 K": -4, "600 K": -7, "900 K": -10}, "overlap_of_these_bands_eV": 2.71}, "ground_state": {"method": "r²SCAN", "program": "dft", "energy_above_hull_meV_per_atom": 0, "magnetic_order": "none"}, "notes_on_the_results": {"notes": ["The undoped crystal's own electrons and holes change the coefficient by 10 μV/K or more up to 10²¹ per cm³ at 300 K, up to 10²¹ at 600 K and up to 10²¹ at 900 K, and the second set's often at heavier doping and lower temperature too. Those values hang on the overlap, and on giving electrons and holes the same relaxation time. HSE06 gives these bands no gap.", "The bands have an overlap of 2.71 eV, against an overlap of 2.83 eV without spin–orbit coupling. A narrow gap or an overlap can change much with the method, and these results with it.", "Within 0.3 eV of their bottom, the conduction bands have minima at a point near k = (0.42, 0.06, 0) (3 valleys). Here k is in the reciprocal axes of the conventional cell. Valleys with a barrier of under 15 meV between them count as one.", "BoltzTraP2 interpolated the bands from 579 k-points that symmetry leaves distinct, and misses further points in and around the overlap by about 5 meV.", "If the real crystal has a gap, even HSE06 may leave it too narrow or closed, since the structure was relaxed without one, which can move the bonds that set it.", "The undoped values hang on the overlap, and the coefficient above all on the assumption that electrons and holes have the same relaxation time.", "The highest power factor is sought among the dopings of 10¹⁷ to 10²¹ per cm³ that give the coefficient the carriers' own sign, and leave the Fermi level within 0.5 eV of the overlap. At 600 and 900 K it is still rising at one of those limits. At 300, 600 and 900 K its coefficient is under 100 μV/K in size, so the carriers' own conduction of heat would leave a poor thermoelectric."]}, "run_times": {"this_property": ["r²SCAN+SOC single point with band energies (3 atoms, 1,500 k-points, bands at 96 k-points): 17 s on 4 vCPUs (Intel Xeon).", "r²SCAN+SOC single point with band energies, 2 runs (3 atoms, 1,500 k-points): 6 s (bands at 239 k-points) and 7 s (bands at 276 k-points) on 16 vCPUs (AMD EPYC).", "BoltzTraP2, band interpolation and Boltzmann transport (3 atoms, 5 bands, 579 irreducible k-points): 13 s on 4 vCPUs (AMD EPYC).", "BoltzTraP2, band interpolation and search for valleys (3 atoms, 5 bands, 579 irreducible k-points): 10 s on 4 vCPUs (AMD EPYC).", "Together these used 6.1 vCPU-minutes."]}}